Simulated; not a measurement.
{"formula": "FeAuZn6", "space_group": "P4/mmm", "property": "relaxed structure and formation energy", "method": {"name": "r²SCAN", "program": "dft", "known_error": "On magnetic metals in our tests, it missed measured formation enthalpies by 0.08 eV per atom and volumes by 2% on average. Its competing phases and elements may have used any of our builds. Put on one zero, their energies agreed within 0.13 meV per atom in nine of ten, but about one magnetic run in fifty ended in another state."}, "notes": ["A learned potential took the relaxation's first steps, and DFT finished it. No distortion of lower symmetry was looked for, except any that an order of spins or orbitals brings, so the crystal may be unstable against one.", "The values with spin–orbit coupling rest on a further run, with no atom moved and the spins started along c. All the others leave it out.", "The hull is built from a list of measured and predicted phases of these elements, in the same method. Most of those were relaxed by a learned potential and then loosely by DFT, which in a few left the potential's cell as it was.", "In our tests the cohesive energies of 22 transition metals missed by 0.4 eV per atom on average, and a compound carries its elements' errors in proportion.", "The states at the Fermi level are averaged over about 0.1 eV.", "A label such as Zn1 counts that element's sites, in the structure's order.", "The formation energy is relative to ferromagnetic bcc Fe, fcc Au and hcp Zn.", "Our list of phases has no other structure of this formula, so none was compared.", "r²SCAN puts the magnetic metals Cr, Fe and Co too low in energy beside many of their compounds, so one that has been made can seem unstable, most of all where that element is among its competing phases. In our tests, the formation energies of CoSb, Co₂P, Zr₂Co, HfCo₂, FeGe, FeSi and Cr₃Si lay about 0.1 to 0.2 eV per atom above measured ones, but those of Pt's alloys with Cr or Fe (CrPt₃, FePt, FePt₃ and Fe₃Pt) lay about as far below.", "r²SCAN can give a metal moments that are too large, or that the real one lacks, and can choose the wrong order."], "structure": {"cell": {"a": 3.874, "c": 7.466}, "sites": [["Fe", "1a", 0, 0, 0], ["Au", "1b", 0, 0, 0.5], ["Zn", "1c", 0.5, 0.5, 0], ["Zn", "1d", 0.5, 0.5, 0.5], ["Zn", "4i", 0, 0.5, 0.2385]], "relaxed_in": "r²SCAN", "before_relaxation": {"source": "a guess, made by putting other elements into a known structure and scaling its cell", "space_group": "P4/mmm", "cell": {"a": 3.924, "c": 7.483}, "sites": [["Fe", "1a", 0, 0, 0], ["Au", "1b", 0, 0, 0.5], ["Zn", "1c", 0.5, 0.5, 0], ["Zn", "1d", 0.5, 0.5, 0.5], ["Zn", "4i", 0, 0.5, 0.2526]]}}, "values": {"formation_energy_eV_per_atom": -0.057, "energy_above_hull_meV_per_atom": 46, "cohesive_energy_eV_per_atom": 2.17, "band_gap_eV": 0.0, "states_at_fermi_level_per_eV_per_atom": 0.37, "unenhanced_sommerfeld_coefficient_mJ_per_K2_per_mol_of_atoms": 0.88, "density_g_per_cm3": 9.56, "volume_Å3_per_atom": 14.01, "magnetic_order": "antiferromagnetic", "kind_of_order_is_decided_in_this_method": true, "net_moment_μB_per_formula_unit": 0.0, "formation_energy_with_spin_orbit_eV_per_atom": -0.062, "band_gap_with_spin_orbit_eV": 0.0, "states_at_fermi_level_with_spin_orbit_per_eV_per_atom": 0.37, "dimensions_of_bonding": 3, "is_polar": false, "nearest_neighbours_Å": {"Fe–Zn": 2.63, "Zn–Zn": 2.63, "Au–Zn": 2.74}, "neighbours": {"Fe": "12 Zn (8 at 2.63 and 4 at 2.74 Å) [cuboctahedron]", "Au": "12 Zn (4 at 2.74 and 8 at 2.75 Å) [cuboctahedron]", "Zn1": "8 Zn at 2.63 Å and 4 Fe at 2.74 Å [cuboctahedron]", "Zn2": "4 Au at 2.74 Å and 8 Zn at 2.75 Å [cuboctahedron]", "Zn3": "2 Fe at 2.63 Å, 8 Zn (2 at 2.63, 4 at 2.74 and 2 at 2.75 Å) and 2 Au at 2.75 Å [cuboctahedron]"}, "shortest_distances_of_other_pairs_Å": {"Fe–Au": 3.73, "Fe–Fe": 3.87, "Au–Au": 3.87}, "lowest_mixture_of_other_formulas": [{"formula": "AuZn3", "space_group": "Pm-3n", "share_of_atoms": 0.5, "formation_energy_eV_per_atom": -0.18, "structure_is_from": "the Materials Project"}, {"formula": "Fe4Zn9", "space_group": "I-43m", "share_of_atoms": 0.378, "formation_energy_eV_per_atom": -0.031, "structure_is_from": "the Materials Project"}, {"formula": "FeZn13", "space_group": "C2/m", "share_of_atoms": 0.122, "formation_energy_eV_per_atom": -0.009, "structure_is_from": "the Materials Project"}], "energy_above_that_mixture_meV_per_atom": 46}, "run_times": {"relaxation_and_ground_state": ["The learned potential PET-OMat, first guess at the structure, which DFT may not use (8 atoms): 10 s on 4 vCPUs (AMD EPYC).", "r²SCAN single point, 10 runs: from 6 s (8 atoms, 384 k-points, light settings) to 26 s (8 atoms, 810 k-points, spin-polarised) on 4 vCPUs (AMD EPYC), summing to 2.7 min.", "r²SCAN single point, 3 runs (16 atoms, spin-polarised): from 17 s (192 k-points, light settings) to 17 s (392 k-points) on 16 vCPUs (AMD EPYC), summing to 51 s.", "r²SCAN relaxation, 2 runs (8 atoms, spin-polarised, 6 steps): 13 s (384 k-points) and 24 s (810 k-points) on 16 vCPUs (AMD EPYC).", "r²SCAN single point with band energies (16 atoms, 392 k-points, bands at 111 k-points, spin-polarised): 30 s on 16 vCPUs (AMD EPYC).", "r²SCAN single point with density of states (16 atoms, 98 k-points, 784-point k-mesh for the density of states, spin-polarised): 23 s on 16 vCPUs (AMD EPYC).", "r²SCAN+SOC single point with density of states (16 atoms, 98 k-points, 784-point k-mesh for the density of states): 58 s on 16 vCPUs (AMD EPYC).", "Together these used 64 vCPU-minutes."]}}